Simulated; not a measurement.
{"formula": "MgCO3", "space_group": "R-3c", "property": "the elastic constants, and the bulk, shear and Young's moduli", "method": {"name": "small strains, starting from the crystal as relaxed in vdW-DF2", "program": "VASP 6.6.1", "run_in": "vdW-DF2", "as_run": ["VASP strained the relaxed crystal, in vdW-DF2."], "by_quantity": ["bulk modulus: vdW-DF2, Hill's mean"], "in_general": "The cell is strained slightly along each independent direction, its atoms are relaxed, and the elastic constants are read from the stresses, in the ground state's own method and magnetic order. The moduli are Hill's means for a dense polycrystal at 0 K. They say how a perfect crystal gives at first, and nothing of when it yields or breaks. Our DFT code, VASP or ABINIT gives the forces and stresses, and our own scripts fit the constants to them. Outside our DFT code they also relax the atoms, and they correct VASP's stress for its cutoff."}, "notes": ["VASP strained the relaxed crystal, in vdW-DF2."], "structure": {"cell": {"a": 4.714, "c": 15.276}, "sites": [["Mg", "6b", 0, 0, 0], ["C", "6a", 0, 0, 0.25], ["O", "18e", 0.2762, 0, 0.25]], "relaxed_in": "vdW-DF2", "starting_structure": "a measured one from the Crystallography Open Database"}, "values": {"bulk_modulus_in_GPa": 105, "shear_modulus_in_GPa": 64, "Young's_modulus_in_GPa": 160}, "notes_on_the_results": {"notes": ["Elastic constants in GPa (atoms relaxed under strains of about 1%, x along a and y in the plane of a and b): C₁₁ = 241, C₁₂ = 67.6, C₁₃ = 52.1, C₃₃ = 146, C₄₄ = 51.1, C₁₄ = 16.0.", "A polycrystal, by Hill's mean: bulk modulus 105 GPa, shear modulus 64.5 GPa, Young's modulus 160 GPa, Poisson's ratio 0.24."]}, "run_times": {"this_calculation": ["The learned potential PET-OMat, finite-difference Hessian to precondition DFT's relaxation, 4 runs (10 atoms): 9 to 10 s each on 4 vCPUs (AMD EPYC), summing to 39 s.", "VASP, vdW-DF2 relaxation in a fixed cell for the elastic constants, 4 runs (10 atoms, 200 k-points): from 1.9 min (3 steps) to 2.5 min (4 steps) on 16 vCPUs, summing to 8.3 min.", "Together these used 2.3 vCPU-hours."]}}